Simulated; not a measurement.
{"material": "amorphous Zr₀.₆Sn₀.₄O₂ on GaN", "family": "amorphous insulators on GaN and silicon carbide", "design": {"channel": "GaN", "host": "Zr", "guest": "Sn", "share": 0.4, "nitrogen": 0}, "what": "one cell of amorphous Zr₀.₆Sn₀.₄O₂", "formula": "Sn14Zr21O70", "method": "Quenched from the melt with the learned potential PET-MAD, which also gave the vibrations, and relaxed with its cell in r²SCAN (our DFT code). The gap with vibrations is from one snapshot, so its difference from the gap at rest is noisy. A gap is at Γ. It passes over one filled level for every 20 anions, and up to as many empty ones that are spread over fewer than ten atoms. The optical permittivity is from r²SCAN in VASP.", "check_against_measurements": {"summary": "Barriers for holes were compared with 18 photoemission values from three groups, mostly of simple oxides on GaN. A change of insulator within one group's values was 0.63 eV off, against 1.03 eV for predicting no change, but among the metal oxides alone it was hardly better than predicting no change. Barriers for electrons failed the same check (1.6 eV off, no better than no change), and oxynitrides, the interface's own dipole and the other properties are unchecked.", "properties": {"barrier for holes": {"bar": "missed, with an error in a change of 0.63 eV, where 0.5 was allowed and predicting no change gives 1.03", "least_change_taken_as_resolved": "0.65 eV"}}, "failed": {"barrier for electrons": "an error in a change of 1.63 eV, against a bar of 0.50 and 1.60 for predicting no change"}}, "known_limit": "Against 12 measured cases on GaN and SiC, ten of this method's conduction edges were within about 0.8 eV, as often high as low. MgO's was about 3 eV too low, and that of an oxide of Al and Ti 1.5 eV too high. So a change in the barrier for electrons between insulators was no better than predicting none.", "caveats": ["By our own rule, a cell is partly crystallised if its cations' strongest Bragg peak is over half a perfect crystal's. Glassy ones have 0.15 to 0.4 of it, and some lie between.", "The hybrid's gaps of these glasses can miss those of real films by about 2 eV either way. Silica's is 9.9 eV against a measured 8.9 (Afanas'ev and Stesmans, 2000), and MgO's barriers on GaN are 2.3 eV for holes and 0.1 for electrons, against a measured 1.2 and 2.8 (Supardan and colleagues, 2019)."], "quench_ps": 14.1, "partly_crystallised": false, "density_g_cm3": 5.487, "optical_permittivity_zz": 4.19, "gap_ev": {"r2scan": 2.82, "hse06": 3.862, "dielectric_dependent_pbe0": 4.503, "dielectric_dependent_pbe0_with_vibrations": 4.364}, "cations": {"Sn": {"anions_around": 5.429, "median_bond_angstrom": 2.05}, "Zr": {"anions_around": 6.429, "median_bond_angstrom": 2.127}}, "largest_force_left_ev_angstrom": 0.048, "structure_from_learned_potential": {"lattice_angstrom": [[11.248, 0.0, 0.0], [0.0, 11.248, 0.0], [0.0, 0.0, 11.248]], "sites_fractional": [["O", 0.6635, 0.6309, 0.9696], ["Sn", 0.3385, 0.9891, 0.7375], ["Zr", 0.2671, 0.8205, 0.9886], ["O", 0.4263, 0.1191, 0.1815], ["Sn", 0.1088, 0.5706, 0.2275], ["O", 0.8566, 0.8338, 0.2067], ["O", 0.7116, 0.5956, 0.5414], ["Sn", 0.947, 0.4712, 0.701], ["O", 0.1008, 0.8758, 0.4828], ["O", 0.6833, 0.1585, 0.8326], ["Zr", 0.6074, 0.5217, 0.6956], ["O", 0.6532, 0.2306, 0.2989], ["O", 0.8358, 0.3746, 0.3908], ["Zr", 0.6979, 0.0005, 0.7393], ["O", 0.5163, 0.4487, 0.094], ["O", 0.6228, 0.9223, 0.5625], ["O", 0.9632, 0.5562, 0.5397], ["O", 0.2802, 0.3579, 0.4998], ["O", 0.0223, 0.5045, 0.8529], ["Zr", 0.7875, 0.7229, 0.8391], ["O", 0.047, 0.9773, 0.2969], ["O", 0.4069, 0.3009, 0.6925], ["Zr", 0.0597, 0.1019, 0.1677], ["O", 0.7763, 0.4802, 0.1399], ["O", 0.9243, 0.2089, 0.2008], ["O", 0.1431, 0.2265, 0.0605], ["O", 0.4781, 0.2245, 0.9909], ["Zr", 0.3181, 0.6951, 0.7159], ["O", 0.7991, 0.5578, 0.7652], ["O", 0.7253, 0.0524, 0.0779], ["O", 0.8757, 0.7762, 0.4741], ["Zr", 0.027, 0.9463, 0.8727], ["Zr", 0.7729, 0.6723, 0.1495], ["Zr", 0.2587, 0.3378, 0.3078], ["O", 0.8997, 0.3057, 0.9602], ["O", 0.136, 0.6763, 0.6371], ["O", 0.1079, 0.4446, 0.3604], ["O", 0.0419, 0.4921, 0.0813], ["Zr", 0.5376, 0.785, 0.9705], ["O", 0.1296, 0.6909, 0.3662], ["Zr", 0.1451, 0.0588, 0.4546], ["O", 0.6432, 0.8011, 0.1236], ["O", 0.1001, 0.2503, 0.8148], ["O", 0.6706, 0.8704, 0.8715], ["O", 0.0083, 0.1642, 0.5011], ["O", 0.0481, 0.9514, 0.6927], ["Zr", 0.5129, 0.2219, 0.8204], ["Sn", 0.666, 0.4487, 0.9963], ["O", 0.6887, 0.2822, 0.0698], ["O", 0.4086, 0.6653, 0.0011], ["Zr", 0.1643, 0.5297, 0.5148], ["Sn", 0.7918, 0.3152, 0.2204], ["O", 0.6052, 0.3987, 0.8381], ["O", 0.0812, 0.8338, 0.0042], ["Zr", 0.9822, 0.815, 0.3363], ["Zr", 0.2234, 0.2661, 0.6986], ["O", 0.8483, 0.3363, 0.6637], ["Sn", 0.3098, 0.161, 0.0323], ["O", 0.6284, 0.7051, 0.7178], ["O", 0.2782, 0.5091, 0.2324], ["Zr", 0.0016, 0.8016, 0.6298], ["Zr", 0.3409, 0.5077, 0.0622], ["O", 0.8579, 0.0232, 0.827], ["O", 0.1732, 0.1786, 0.3119], ["O", 0.5938, 0.403, 0.5653], ["Zr", 0.5174, 0.2736, 0.176], ["Sn", 0.6271, 0.0631, 0.4388], ["O", 0.9728, 0.7611, 0.8136], ["O", 0.4405, 0.3385, 0.3357], ["Sn", 0.4576, 0.3124, 0.5137], ["O", 0.778, 0.0138, 0.3587], ["O", 0.2344, 0.0089, 0.1105], ["Zr", 0.819, 0.1472, 0.9629], ["Sn", 0.7127, 0.9451, 0.209], ["O", 0.8155, 0.8395, 0.6844], ["Sn", 0.8573, 0.241, 0.5218], ["Sn", 0.833, 0.5583, 0.4145], ["Sn", 0.0718, 0.3571, 0.9568], ["O", 0.437, 0.5679, 0.7248], ["O", 0.3275, 0.8533, 0.6156], ["O", 0.7333, 0.1288, 0.5744], ["O", 0.2431, 0.4294, 0.9419], ["Sn", 0.7043, 0.769, 0.563], ["O", 0.3465, 0.7891, 0.2817], ["O", 0.5562, 0.9571, 0.3047], ["Zr", 0.0559, 0.6508, 0.9588], ["O", 0.1914, 0.6651, 0.0908], ["O", 0.9386, 0.6293, 0.2691], ["O", 0.9777, 0.0554, 0.0132], ["O", 0.4272, 0.8958, 0.0609], ["Sn", 0.3859, 0.955, 0.233], ["O", 0.4009, 0.8301, 0.8361], ["O", 0.2965, 0.9803, 0.3923], ["O", 0.7144, 0.6386, 0.3145], ["O", 0.3163, 0.6306, 0.5185], ["O", 0.2395, 0.1034, 0.6181], ["O", 0.1173, 0.4166, 0.6471], ["O", 0.3326, 0.3163, 0.1388], ["Zr", 0.2724, 0.793, 0.4399], ["O", 0.2105, 0.694, 0.861], ["O", 0.8808, 0.6857, 0.0006], ["O", 0.3249, 0.1538, 0.8458], ["O", 0.4827, 0.1413, 0.4936], ["O", 0.5099, 0.0485, 0.7451], ["O", 0.2117, 0.9525, 0.8626]]}, "structure_after_r2scan": {"lattice_angstrom": [[11.294, 0.155, -0.003], [0.155, 11.162, 0.144], [-0.003, 0.144, 11.281]], "sites_fractional": [["O", 0.6661, 0.6296, 0.9694], ["Sn", 0.3426, 0.9853, 0.7346], ["Zr", 0.2677, 0.8215, 0.9856], ["O", 0.4239, 0.1178, 0.1821], ["Sn", 0.1079, 0.5716, 0.2265], ["O", 0.8582, 0.8321, 0.2025], ["O", 0.7101, 0.5962, 0.5403], ["Sn", 0.949, 0.4676, 0.703], ["O", 0.0978, 0.8753, 0.4832], ["O", 0.6804, 0.1603, 0.8314], ["Zr", 0.6116, 0.5221, 0.6951], ["O", 0.6553, 0.221, 0.3012], ["O", 0.8288, 0.3746, 0.3931], ["Zr", 0.6967, 0.0024, 0.7396], ["O", 0.5159, 0.4464, 0.0927], ["O", 0.6196, 0.9245, 0.5631], ["O", 0.963, 0.5436, 0.5366], ["O", 0.2812, 0.3615, 0.4944], ["O", 0.0247, 0.5087, 0.851], ["Zr", 0.7897, 0.7233, 0.8386], ["O", 0.0472, 0.9766, 0.2949], ["O", 0.4033, 0.3026, 0.6906], ["Zr", 0.0618, 0.1023, 0.1655], ["O", 0.7736, 0.4781, 0.143], ["O", 0.9268, 0.2106, 0.2046], ["O", 0.1453, 0.2331, 0.0656], ["O", 0.479, 0.2236, 0.992], ["Zr", 0.3149, 0.6907, 0.713], ["O", 0.8031, 0.559, 0.7635], ["O", 0.7322, 0.0515, 0.0769], ["O", 0.8762, 0.7692, 0.4772], ["Zr", 0.0275, 0.9543, 0.8697], ["Zr", 0.7756, 0.6701, 0.1479], ["Zr", 0.2586, 0.3352, 0.3076], ["O", 0.8941, 0.3142, 0.9586], ["O", 0.1306, 0.6716, 0.6363], ["O", 0.1077, 0.4428, 0.3595], ["O", 0.0414, 0.4955, 0.0818], ["Zr", 0.5373, 0.7837, 0.9694], ["O", 0.1286, 0.6941, 0.3602], ["Zr", 0.1434, 0.058, 0.4554], ["O", 0.6448, 0.8009, 0.1201], ["O", 0.0965, 0.2497, 0.821], ["O", 0.6698, 0.8698, 0.87], ["O", 0.0069, 0.1657, 0.5024], ["O", 0.0466, 0.955, 0.6901], ["Zr", 0.5105, 0.2262, 0.8214], ["Sn", 0.6668, 0.4477, 0.9979], ["O", 0.6893, 0.2803, 0.0748], ["O", 0.4093, 0.6652, 0.0002], ["Zr", 0.1622, 0.5245, 0.5136], ["Sn", 0.7903, 0.3127, 0.2251], ["O", 0.6067, 0.3999, 0.8409], ["O", 0.0816, 0.8377, 0.0016], ["Zr", 0.9773, 0.8174, 0.3366], ["Zr", 0.2226, 0.2608, 0.7066], ["O", 0.8503, 0.3335, 0.67], ["Sn", 0.311, 0.1646, 0.0341], ["O", 0.631, 0.706, 0.7178], ["O", 0.2771, 0.5082, 0.2327], ["Zr", 0.001, 0.8048, 0.6314], ["Zr", 0.3383, 0.5076, 0.0616], ["O", 0.8562, 0.0254, 0.8274], ["O", 0.1714, 0.1779, 0.3133], ["O", 0.5936, 0.4008, 0.5687], ["Zr", 0.5179, 0.2707, 0.1764], ["Sn", 0.6298, 0.0632, 0.4355], ["O", 0.9728, 0.7665, 0.8141], ["O", 0.4417, 0.3351, 0.3345], ["Sn", 0.4582, 0.315, 0.5139], ["O", 0.7782, 0.9964, 0.3605], ["O", 0.2347, 0.0107, 0.1105], ["Zr", 0.8173, 0.152, 0.9605], ["Sn", 0.7111, 0.9417, 0.2079], ["O", 0.8146, 0.8434, 0.6827], ["Sn", 0.8554, 0.2431, 0.5272], ["Sn", 0.8327, 0.5601, 0.4151], ["Sn", 0.0676, 0.3605, 0.9591], ["O", 0.4418, 0.5686, 0.7254], ["O", 0.3244, 0.85, 0.6138], ["O", 0.7362, 0.1258, 0.5718], ["O", 0.2401, 0.4324, 0.9431], ["Sn", 0.7055, 0.7708, 0.5638], ["O", 0.3541, 0.7845, 0.286], ["O", 0.5567, 0.9575, 0.3033], ["Zr", 0.0582, 0.654, 0.9561], ["O", 0.1924, 0.6645, 0.0879], ["O", 0.9382, 0.6274, 0.2709], ["O", 0.9819, 0.0667, 0.0081], ["O", 0.4256, 0.8943, 0.0603], ["Sn", 0.3865, 0.9518, 0.2328], ["O", 0.4018, 0.8291, 0.8334], ["O", 0.2945, 0.9769, 0.3907], ["O", 0.7145, 0.6428, 0.3128], ["O", 0.3117, 0.6264, 0.5212], ["O", 0.2403, 0.1022, 0.6192], ["O", 0.1202, 0.4134, 0.6504], ["O", 0.3347, 0.3188, 0.1386], ["Zr", 0.2698, 0.7895, 0.4374], ["O", 0.2115, 0.6979, 0.8589], ["O", 0.8826, 0.6869, 0.9993], ["O", 0.3248, 0.1597, 0.8493], ["O", 0.4873, 0.1427, 0.4966], ["O", 0.5079, 0.0518, 0.7471], ["O", 0.2138, 0.9574, 0.8595]]}, "run_times": ["r²SCAN and HSE06 on the channel's crystal in our DFT code (4 atoms): 11 s on 16 vCPUs (Intel Xeon).", "melt, quench and vibrations of the glass with PET-MAD, 6 runs (105 atoms): 2,635 to 2,782 s each on 4 vCPUs (AMD EPYC).", "r²SCAN relaxation of the glass in our DFT code, 6 runs (105 atoms): 156 to 496 s each on 16 vCPUs (AMD EPYC, Intel Xeon).", "levels of the glass in our DFT code, once with HSE06 and twice with dielectric-dependent PBE0, 6 runs (105 atoms): 268 to 823 s each on 16 vCPUs (AMD EPYC, Intel Xeon).", "melt and quench of the insulator on the channel with PET-MAD, 10 runs (282 atoms): 1,412 to 3,982 s each on 16 vCPUs (AMD EPYC).", "r²SCAN relaxation of the stack in our DFT code, 10 runs (372 atoms): 296 to 666 s each on 16 vCPUs (AMD EPYC, Intel Xeon)."]}